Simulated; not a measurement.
{"formula": "Ba3ScIrO6", "space_group": "R-3c", "property": "Mössbauer parameters", "of": {"nucleus": "193Ir"}, "method": {"name": "r²SCAN", "program": "dft", "known_error": "These runs use's own PAW data, which differ from the ground state's."}, "notes": ["Spin–orbit coupling is left out, which can move the gradients at and beside Ir. In our tests it moved some heavy elements' by next to nothing, and Bi's in Bi₂Se₃ by over half.", "The remaining notes are on the crystal's structure and ground state.", "In our tests on compounds of Rh, Ir, Pd, Pt or Au with oxygen or a halogen, the gap in r²SCAN was typically 30 to 50% narrower than HSE06's, which may itself be too wide.", "With spin–orbit coupling a gap in r²SCAN is usually too narrow, so it needn't be nearer the real one than the gap without."], "structure": {"cell": {"a": 10.187, "c": 11.353}, "sites": [["Ba", "18e", 0.3679, 0, 0.25], ["Sc", "6a", 0, 0, 0.25], ["Ir", "6b", 0, 0, 0], ["O", "36f", 0.0181, 0.1633, 0.3789]], "relaxed_in": "r²SCAN", "starting_structure": "a guess, made by putting other elements into another crystal's structure, and relaxing or resizing it with learned potentials"}, "values": {"sites": {"Ir": {"isomer_shift_mm_per_s": -1.62, "quadrupole_splitting_mm_per_s": 0.52, "Vzz_1e21_V_per_m2": 3.35, "asymmetry": 0, "Vzz_axis": "along c"}}}, "ground_state": {"method": "r²SCAN", "program": "dft", "energy_above_hull_meV_per_atom": 0, "magnetic_order": "none"}, "notes_on_the_results": {"notes": ["The parameters are for atoms at rest. Velocities are for the γ ray of 73 keV. The splitting has the sign of eQVzz, for the ground level's tabulated quadrupole moment Q of +751 mb (Stone, IAEA, INDC(NDS)-0833, 2021).", "By Löwdin's projections in the DFT code, Ir's d orbitals hold 7.35 electrons, and dxy + dx²−y² − (dxz + dyz)/2 − dz² is +0.27, with z along the axis of Vzz. These counts move charge from anions to cations, so they compare only between sites with like neighbours, and to about 0.03 electron. A positive imbalance makes Vzz more positive, but uneven p orbitals, which aren't counted, often outweigh it.", "The isomer shift is against Ir metal, from the density at the nucleus by a straight line that is fitted to the measured shifts of 7 sites. So few sites make the known error itself unsure, and five of them are complex ions, which we calculated in salts of our own choice."]}, "run_times": {"this_property": ["r²SCAN single point with electric field gradients (22 atoms, 128 k-points): 40 s on 4 vCPUs (Intel Xeon).", "r²SCAN single point (22 atoms, 128 k-points): 33 s on 4 vCPUs (AMD EPYC).", "Together these used 4.9 vCPU-minutes."]}}